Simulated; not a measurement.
{"formula": "CuBeGaSe3", "space_group": "Cm", "property": "point defect", "of": {"defect": "Dy on Cu's site"}, "method": {"name": "r²SCAN supercell at one k-point, searched from several starting structures in PBEsol, corrected for its size, and set against HSE06's band edges, with the 4f electrons of Dy held in the core, as many as Dy³⁺ has", "program": "VASP 6.6.1, with our DFT code for the band edges and the permittivity, and pydefect 0.10.1 for the correction", "known_error": "This sort of defect wasn't checked systematically, but donors' levels deeper than 0.1 eV were 0.4 eV from measured ones on average, and anion vacancies' 0.6 eV; any level at which the 4f shell of Dy gains or loses an electron is missing, and so is any charge that needs one; formation energies were 0.5 eV off for Schottky and Frenkel pairs, nearly all in halides, and a like calculation of neutral oxygen vacancies was 0.8 eV off."}, "notes": ["Charges from +2 to −4 were calculated, in a supercell of 54 atoms whose images lie 11.5 Å apart. There, at one mean-value k-point, away from Γ, VASP relaxed 29 defect structures with PBEsol, and then, with r²SCAN, the best at each charge that the defect held. A relaxation stops, often at its first step in the second functional, once it is predicted to gain under 4 meV more in the first or 8 meV in the second, and that gain is counted. One that runs out of steps may have up to 50 meV left. The size correction (after Kumagai and Oba) uses a static permittivity of 9.7 to 10.3 by axis.", "Only the nearest neighbours are listed, so longer bonds may be left out.", "The remaining notes are on the crystal's structure and ground state.", "r²SCAN puts Cu's and Ag's filled d levels too high, so such a compound's gap is typically 0.6 to 1.1 eV too narrow, and can close."], "caution": "Some of these results are doubtful; see the notes after them.", "structure": {"cell": {"a": 12.736, "b": 3.841, "c": 5.482, "beta": 115.42}, "sites": [["Cu", "2a", 0, 0, 0], ["Be", "2a", 0.3395, 0, 0.3417], ["Ga", "2a", 0.6694, 0, 0.6829], ["Se", "2a", 0.1771, 0, 0.4139], ["Se", "2a", 0.4933, 0, 0.7338], ["Se", "2a", 0.8373, 0, 0.1153]], "relaxed_in": "r²SCAN", "starting_structure": "a calculated one, made by putting other elements into a structure from the Materials Project or the Crystallography Open Database and relaxing it with the learned potential PET-OMat"}, "values": {"stable_charges": null, "transition_levels": null, "formation_energy_with_fermi_level_at_valence_band_top_eV": null, "formation_energy_with_fermi_level_in_mid_gap_eV": null}, "ground_state": {"method": "r²SCAN", "program": "our DFT code", "energy_above_hull_meV_per_atom": 27, "magnetic_order": "none"}, "notes_on_the_results": {"notes": ["The band edges are HSE06's, by our DFT code, 1.8 eV apart. Aligned by the mean electrostatic potential, HSE06's valence-band top lies 0.58 eV below r²SCAN's, and its conduction-band bottom 0.18 eV above r²SCAN's, whose gap is 1.03 eV with the supercell's settings. Unless it is said below, a deep level stays put while those edges move, so its depth changes by that edge's shift.", "The defect's levels aren't settled, since at a charge of −4 the whole cell rearranged. Started from the same rearrangement, the perfect supercell gains nothing that matters in PBEsol, so the rearrangement is the defect's own, and reaches too far for this cell.", "The study goes on without counting those runs of the defect, so none of the numbers below is settled. As the Fermi level rises through the gap, the defect's charge goes from +2 to +1, then 0. (+2/+1) lies 1.11 eV above the valence-band top and 0.68 eV below the conduction-band bottom. (+1/0) lies 1.13 eV above the valence-band top and 0.66 eV below the conduction-band bottom.", "At a charge of +2, it has 4 Se at 2.63 to 2.81 Å, where Cu had 4 Se at 2.39 to 2.42 Å, and lies 0.7 Å off the site. At a charge of +1, with one unpaired electron and 82% of the atoms' spin on one Dy, one Ga and three Se, it has 6 Se at 2.69 to 3.14 Å, 1 Ga at 2.79 Å, 1 Cu at 2.81 Å and 1 Be at 2.94 Å, where Cu had 4 Se at 2.39 to 2.42 Å (of which 1 Se is now 3.87 Å away), and lies 1.9 Å off the site. At a charge of 0, it has 4 Se at 2.62 to 2.81 Å and 1 Ga at 2.82 Å, where Cu had 4 Se at 2.39 to 2.42 Å, and lies 0.4 Å off the site, and one Ga atom has moved 1.2 Å towards the defect's site.", "Formation energy, not settled: 3.43 eV with the Fermi level in mid-gap (1.64 eV at the valence-band top and 3.88 eV at the conduction-band bottom), under the conditions of growth that favour the defect most, with chemical potentials, counted from the elements at 0 K, of −4.13 eV for Dy and 0.00 eV for Cu, in equilibrium with elemental Cu, solid CuGaSe₂ from the Materials Project, solid Dy₂Se₃ (structure by analogy) and solid GaSe from the Materials Project. These energies put the crystal 27 meV per atom above its competing phases of other formulas, which is within the functional's error, so it is taken as level with them, which narrows the chemical potentials' range or fixes them.", "At a charge of +1 the defect can capture a hole from the valence-band top, which frees 1.11 eV. Its luminescence isn't settled, since its levels aren't, so these numbers are only for information. The atoms then move, by 16.1 amu^½ Å in mass-weighted distance, and give 0.79 eV to phonons, so the emission peaks at 0.32 eV. By the forces that set off that motion, the phonons' mean energy is 18 meV, and so the Huang–Rhys factor is 44. That makes the band 0.28 eV wide at half its height in the cold, and 0.48 eV at 300 K. The two states' parabolas cross 0.03 eV up, which is the classical barrier to capture without light. Any error in HSE06's gap passes into these energies.", "At a charge of −4 at least one starting structure didn't settle, or rearranged the whole cell, and is left out. The 4f electrons of Dy are held in the core, so any band edge, level or trapping that they would bring is left out.", "These further numbers aren't settled. Another state at a charge of −4 isn't counted, since the whole cell rearranged. If it is counted, then by r²SCAN's own states, at +2, +1, 0, −1, −2, −3 and −4, the uncounted state at a charge of −4 misses being stable by 1.04 eV. At a charge of +1 the search for a trapped electron found one that is bound by 0.78 eV, but only 22% of it lies on its leading atom. The distortion that traps the electron costs 0.78 eV, so that its light would peak at 0.23 eV."]}, "run_times": {"this_property": ["Our DFT code, r²SCAN single point (6 atoms, 72 k-points): 5 s on 4 vCPUs (AMD EPYC 9R45).", "Our DFT code, HSE06 single point with band energies (6 atoms, 135 k-points, bands at 4 k-points): 91 s on 16 vCPUs (AMD EPYC).", "Our DFT code, r²SCAN single point with band energies (6 atoms, 144 k-points, bands at 4 k-points): 9 s on 4 vCPUs (AMD EPYC).", "Our DFT code, r²SCAN DFPT Γ-point phonons, permittivity and Born charges with their ground state (6 atoms, 192 k-points, 1,296-point k-mesh for the density and further k-points of its own for the field's response): 2.0 min on 16 vCPUs (AMD EPYC).", "pydefect, finite-size charge corrections, 38 runs: 2 to 3 s each on 4 vCPUs, summing to 83 s.", "Its runs, timed or not, include those on the perfect crystal, and any on an element, but not those behind its hull of competing phases."]}}